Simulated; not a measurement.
{"formula": "YAl3(BO3)4", "space_group": "R32", "property": "relaxed structure and ground state", "method": {"name": "r²SCAN+D4", "program": "dft", "in_general": "The crystal is relaxed with density functional theory in a plane-wave PAW code, using r²SCAN+D4, with spin. That is r²SCAN, a meta-GGA functional, with the D4 correction for dispersion forces. DFT starts from a learned potential's guess (PET-MAD or PET-OMat) where that lies near the starting structure, and from the starting structure too where the guess goes far. A few collinear magnetic orders are tried wherever a moment survives, and the relaxation keeps the starting symmetry unless such an order lowers it. All this is at 0 K, for perfectly ordered crystals, without zero-point energy, spin–orbit coupling or a Hubbard U. D4 adds an attraction between pairs of atoms, whose strength goes by their elements, their numbers of neighbours and their estimated charges, and a term for triples. For many elements the pairs' strength can change abruptly with the number of neighbours, which put steps of up to 40 meV per atom in the energies of their measured crystals as we scaled the cells. Such steps turned up with Be, Na, Mg, K, Ca, Cr, Mn, Fe, Co, Ni, Rb, Sr, Tc, Ru, Pd, In, Sn, Cs, Ba, Eu, Re, Os, Tl and Pb, though seldom with some of them. Smaller ones, of up to about 7 meV per atom, also turned up with some of the other elements, most often Mo and W."}, "values": {"volume_Å3_per_atom": 8.93, "density_g_per_cm3": 3.76, "formation_energy_eV_per_atom": -3.12, "band_gap_eV": 6.12, "least_direct_gap_eV": 6.18, "magnetic_order": "none"}, "structure": {"cell": {"a": 9.272, "c": 7.2}, "sites": [["Y", "3a", 0, 0, 0], ["Al", "9d", 0.4441, 0, 0], ["B", "3b", 0, 0, 0.5], ["B", "9e", 0.5571, 0, 0.5], ["O", "9e", 0.1488, 0, 0.5], ["O", "9e", 0.4087, 0, 0.5], ["O", "18f", 0.0333, 0.8162, 0.188]], "relaxed_in": "r²SCAN+D4", "starting_structure": "a calculated one from the Materials Project", "before_relaxation": {"space_group": "R32", "cell": {"a": 9.365, "c": 7.312}, "sites": [["Y", "3a", 0, 0, 0], ["Al", "9d", 0.4448, 0, 0], ["B", "3b", 0, 0, 0.5], ["B", "9e", 0.5565, 0, 0.5], ["O", "9e", 0.1486, 0, 0.5], ["O", "9e", 0.4082, 0, 0.5], ["O", "18f", 0.0324, 0.8159, 0.1882]]}}, "notes_on_the_results": {"notes": ["Relaxed YAl₃(BO₃)₄: space group R32, 20 atoms in the primitive cell, 8.93 Å³ per atom, 3.76 g/cm³", "Neighbours: Y has 6 O at 2.31 Å [distorted YO₆ trigonal prism; 6 more O at 3.05 Å]. Al has 6 O (2 at 1.86, 2 at 1.91 and 2 at 1.92 Å) [AlO₆ octahedron, angles 78 to 98°]. B1 and B2 have 3 O at 1.37 to 1.38 Å. O1 and O2 have 1 B at 1.38 Å and 2 Al at 1.91 to 1.92 Å. O3 has 1 B at 1.37 Å, 1 Al at 1.86 Å (B–O–Al 134°) and 1 Y at 2.31 Å. The shortest Al–Al distance is 2.99 Å and Y–Al 3.63 Å.", "Formation energy: −3.120 eV per atom, from hcp Y (space group P6_3/mmc, ferromagnetic in r²SCAN+D4, unlike the real metal; the moments lower it by about 40 meV per atom), fcc Al (space group Fm-3m), α-rhombohedral B (space group R-3m) and O₂ molecules.", "Magnetism: no moments survive from a start with parallel spins.", "Band gap (r²SCAN+D4): 6.12 eV, indirect, from the zone-boundary point k = (0, 1, 0.5) to a point near k = (0.03, 0, 0.56). The least direct gap is 6.18 eV, at a point near k = (0.25, 0, 0.54). Here k is in the reciprocal axes of the conventional cell."]}, "run_times": {"this_calculation": ["r²SCAN+D4 single point, 2 runs (20 atoms): 9 s (208 k-points) and 20 s (4×4×4 k-mesh, spin-polarised) on 4 vCPUs (AMD EPYC).", "r²SCAN+D4 relaxation (20 atoms, 4×4×4 k-mesh, 5 steps): 22 s on 4 vCPUs (AMD EPYC).", "r²SCAN+D4 single point with band energies (20 atoms, 4×4×4 k-mesh, bands at 64 k-points): 5 s on 16 vCPUs (AMD EPYC).", "r²SCAN+D4 single point with band energies, 2 runs (20 atoms, 4×4×4 k-mesh): 11 s (bands at 12 k-points) and 15 s (bands at 46 k-points) on 4 vCPUs.", "Together these used 6.5 vCPU-minutes."]}}